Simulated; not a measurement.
{"formula": "MgGaAlTe2Se2", "space_group": "P1", "property": "Seebeck coefficient against doping and temperature", "of": {"carriers": "electrons"}, "method": {"name": "Boltzmann equation at a constant relaxation time, on HSE06's bands with spin–orbit coupling, as our own script fitted them to its levels and r²SCAN's", "program": "The DFT code and BoltzTraP2 26.3.1", "known_error": "In our only tests with gaps over 1 eV in r²SCAN, on three oxides and TiCoSb, whose gaps reach 2.2 eV, it fell short of all 14 measured coefficients, typically by a third."}, "notes": ["BoltzTraP2 interpolated the bands from 608 k-points that symmetry leaves distinct, and misses further points near the edges by about 1 meV.", "Each mass is that of one parabolic band with as many electrons and the same conductivity or Seebeck coefficient.", "The values without an axis are for grains of all orientations side by side. In so low a symmetry the axes are the conductivity's principal ones, which are found anew at each doping and temperature.", "While one sign of carrier conducts, the coefficient depends on how the relaxation time changes with energy, and not on its length. The second set of values has scattering in proportion to the density of states, which in doped crystals missed measurements by more, nearly always falling short, and sometimes had the wrong sign.", "Doping only moves the Fermi level in the static crystal's bands, which is crude at 10²¹ per cm³. Phonon drag and polarons are left out, and whether the crystal can be so doped or so heated isn't calculated.", "The remaining notes are on the crystal's structure and ground state.", "The gap in r²SCAN+rVV10 is typically 20 to 30% too narrow, by our tests."], "structure": {"cell": {"a": 5.929, "b": 5.993, "c": 6.935, "alpha": 114.31, "beta": 114.51, "gamma": 90.22}, "sites": [["Mg", "1a", 0, 0, 0], ["Ga", "1a", 0.5007, 0.4612, 0.0058], ["Al", "1a", 0.7255, 0.2263, 0.5034], ["Te", "1a", 0.1303, 0.5826, 0.7235], ["Te", "1a", 0.8858, 0.8428, 0.2822], ["Se", "1a", 0.3891, 0.3687, 0.2694], ["Se", "1a", 0.5996, 0.1052, 0.7407]], "relaxed_in": "r²SCAN+rVV10", "starting_structure": "a calculated one from the Open Quantum Materials Database"}, "values": {"net_doping_per_cm3": [1e+18, 1e+19, 1e+20, 1e+21], "seebeck_coefficient_microvolt_per_K": {"300 K": [-418, -231, -97, -32], "600 K": [-539, -344, -174, -65], "900 K": [-614, -417, -233, -95]}, "seebeck_coefficient_with_scattering_by_density_of_states_microvolt_per_K": {"300 K": [-341, -160, -37, 14], "600 K": [-445, -252, -89, 9], "900 K": [-512, -316, -136, -8]}, "seebeck_coefficient_by_axis_microvolt_per_K": {"best conducting": {"300 K": [-411, -224, -96, -38], "600 K": [-533, -339, -175, -76], "900 K": [-618, -422, -240, -107]}, "second": {"300 K": [-424, -236, -97, -33], "600 K": [-544, -349, -175, -66], "900 K": [-613, -416, -232, -96]}, "third": {"300 K": [-422, -234, -98, -23], "600 K": [-541, -346, -172, -47], "900 K": [-608, -411, -224, -72]}}, "conductivity_over_relaxation_time_1e18_per_ohm_m_s": {"300 K": [0.068, 0.68, 6.6, 44], "600 K": [0.064, 0.64, 6.1, 41], "900 K": [0.056, 0.56, 5.3, 37]}, "conductivity_over_relaxation_time_by_axis_1e18_per_ohm_m_s": {"best conducting": {"300 K": [0.08, 0.79, 7.2, 52], "600 K": [0.071, 0.71, 6.7, 49], "900 K": [0.061, 0.61, 5.9, 44]}, "second": {"300 K": [0.068, 0.69, 6.9, 47], "600 K": [0.067, 0.67, 6.4, 43], "900 K": [0.06, 0.59, 5.6, 39]}, "third": {"300 K": [0.057, 0.57, 5.6, 35], "600 K": [0.055, 0.55, 5.2, 31], "900 K": [0.048, 0.47, 4.4, 27]}}, "fermi_level_above_the_conduction_band_bottom_eV": {"300 K": [-0.05, 0.02, 0.13, 0.37], "600 K": [-0.18, -0.05, 0.1, 0.35], "900 K": [-0.33, -0.15, 0.05, 0.32]}, "conductivity_mass_in_electron_masses": {"300 K": [0.41, 0.41, 0.43, 0.63], "600 K": [0.44, 0.44, 0.46, 0.69], "900 K": [0.5, 0.5, 0.53, 0.77]}, "seebeck_mass_in_electron_masses": {"300 K": [0.56, 0.58, 0.75, 1.1], "600 K": [0.71, 0.73, 0.82, 1.1], "900 K": [0.85, 0.85, 0.91, 1.1]}, "highest_power_factor_over_relaxation_time_1e10_W_per_m_K2_s": {"300 K": 6.8, "600 K": 21, "900 K": 37}, "doping_at_that_power_factor_per_cm3": {"300 K": 2e+20, "600 K": 3e+20, "900 K": 4e+20}, "seebeck_coefficient_at_that_power_factor_microvolt_per_K": {"300 K": -70, "600 K": -113, "900 K": -138}, "with_a_coefficient_of_at_least_100_microvolt_per_K": {"highest_power_factor_over_relaxation_time_1e10_W_per_m_K2_s": {"300 K": 6.0}, "doping_at_that_power_factor_per_cm3": {"300 K": 9e+19}, "seebeck_coefficient_at_that_power_factor_microvolt_per_K": {"300 K": -101}}, "gap_of_these_bands_eV": 2.53}, "ground_state": {"method": "r²SCAN+rVV10", "program": "dft", "energy_above_hull_meV_per_atom": 45, "magnetic_order": "none"}, "notes_on_the_results": {"notes": ["The bands are r²SCAN's, corrected by a fit to HSE06's own levels at 46 k-points. Near the edges the fit misses a point that is left out of it by about 3 meV, on average.", "The bands have a gap of 2.53 eV, against a gap of 2.09 eV in r²SCAN with spin–orbit coupling.", "Within 0.3 eV of their bottom, the conduction bands have minima at the zone-boundary point k = (0, 0, 0.5) (one valley), at Γ (one valley, 0.03 eV higher), at the zone-boundary point k = (0.5, −0.5, 0) (one valley, 0.12 eV higher) and at the zone-boundary point k = (0.5, 0.5, −0.5) (one valley, 0.16 eV higher). Here k is in the reciprocal axes of the conventional cell. Valleys with a barrier of under 15 meV between them count as one.", "The highest power factor is sought among the dopings of 10¹⁷ to 10²¹ per cm³ that give the coefficient the carriers' own sign, and leave the Fermi level within 0.5 eV of the gap. At 300 K its coefficient is under 100 μV/K in size, so the carriers' own conduction of heat would leave a poor thermoelectric."]}, "run_times": {"this_property": ["r²SCAN single point (7 atoms, 4×4×4 k-mesh): 14 s on 4 vCPUs (AMD EPYC).", "r²SCAN single point (7 atoms, 240 k-points): 19 s on 16 vCPUs (AMD EPYC).", "r²SCAN single point with band energies (7 atoms, 4×4×4 k-mesh, bands at 197 k-points): 20 s on 16 vCPUs (AMD EPYC).", "r²SCAN single point with band energies (7 atoms, 4×4×4 k-mesh, bands at 52 k-points): 21 s on 4 vCPUs (AMD EPYC).", "r²SCAN+SOC single point with band energies, 8 runs (7 atoms, 4×4×4 k-mesh): from 25 s (bands at 14 k-points) to 71 s (bands at 152 k-points) on 16 vCPUs (Intel Xeon), summing to 5.3 min.", "Gaussian-process model of a hybrid's correction to the bands, 3 runs: 3 s each on 4 vCPUs (AMD EPYC), summing to 9 s.", "HSE06+SOC single point with band energies, 2 runs (7 atoms, 3×3×3 k-mesh, light settings): 92 s (bands at 14 k-points) and 2.5 min (bands at 18 k-points) on 16 vCPUs (Intel Xeon).", "BoltzTraP2, band interpolation and Boltzmann transport (7 atoms, 14 bands, 608 irreducible k-points): 23 s on 4 vCPUs (AMD EPYC).", "BoltzTraP2, band interpolation and search for valleys (7 atoms, 14 bands, 608 irreducible k-points): 11 s on 4 vCPUs (AMD EPYC).", "Together these used 2.8 vCPU-hours."]}}